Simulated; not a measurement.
{"formula": "K5Tl3O", "space_group": "Cmcm", "property": "refractive index and optical absorption", "method": {"name": "r²SCAN with spin–orbit coupling, by independent particles, with the shift that would give HSE06's gap without the coupling, and without excitons, local fields or phonons", "program": "dft", "known_error": "In our tests it missed 15 measured gaps of compounds of Tl, Pb or Bi by 0.4 eV on average, mostly too low, and eight refractive indices were 4% too high."}, "notes": ["Each transition is smeared by 0.1 eV, which limits how well an onset is placed.", "The remaining notes are on the crystal's structure and ground state.", "The ground state's band edges weren't searched for again with spin–orbit coupling, so its gap with that may be too wide. The ground state's two gaps alone don't show whether spin–orbit coupling has inverted the bands."], "caution": "The crystal's structure or ground state is in some doubt; see the notes after the results.", "values": {"refractive_index_at_long_wavelengths": 3.8, "electronic_permittivity": 14.4, "refractive_index_at_589_nm": 2.74, "refractive_index_at_589_nm_by_polarisation": {"along a": 2.81, "along b": 2.85, "along c": 2.66}, "birefringence_at_long_wavelengths": 0.975, "birefringence_at_589_nm": 0.192, "abbe_number": null, "onset_of_direct_absorption_at_1_per_μm_eV": 0.65, "onset_above_band_gap_eV": 0.26, "onset_of_direct_absorption_at_10_per_μm_eV": 0.87, "direct_absorption_at_589_nm_per_μm": 54, "efficiency_of_an_ideal_solar_cell_0.5_μm_thick_by_direct_absorption_percent": 8.5}, "structure": {"cell": {"a": 8.339, "b": 32.908, "c": 8.823}, "sites": [["K", "8f", 0, 0.0499, 0.0344], ["K", "8f", 0, 0.1803, 0.0337], ["K", "8g", 0.2004, 0.4933, 0.25], ["K", "8g", 0.2222, 0.7669, 0.25], ["K", "8g", 0.2542, 0.8714, 0.25], ["Tl", "8f", 0, 0.3157, 0.5579], ["Tl", "8f", 0, 0.4231, 0.539], ["Tl", "8g", 0.2131, 0.6258, 0.25], ["O", "4c", 0, 0.8241, 0.25], ["O", "4c", 0, 0.9895, 0.25]], "relaxed_in": "r²SCAN", "starting_structure": "a measured one from the Crystallography Open Database"}, "ground_state": {"method": "r²SCAN", "program": "dft", "energy_above_hull_meV_per_atom": 0, "magnetic_order": "none"}, "notes_on_the_results": {"notes": ["Every transition is moved up by 0.09 eV, which without the coupling would make the least direct gap 0.41 eV, as in HSE06. The coupling widens r²SCAN's least direct gap by 0.08 eV, to 0.40 eV, which the shift makes 0.49 eV. It widens r²SCAN's band gap by 0.09 eV, and the same change turns the 0.31 eV in HSE06 into 0.39 eV.", "Some polarisation reaches 1 per μm at 0.62 eV, and at 0.70 eV all of them do, a spread of 0.08 eV. By axis, it is first reached at 0.70 eV along a, 0.62 eV along b and 0.67 eV along c.", "Up to 7 eV, the mean ε₂, smoothed by 0.1 eV, has a peak of 17 at 1.6 eV.", "Light of 589 nm lies above the direct gap, so the index there is the real part of a complex one, which we haven't tested and which can change fast with the wavelength. The mean index doesn't rise from 656 nm to 486, where it is 2.95 and 1.74, so it has no Abbe number.", "Sunlight (AM1.5G) offers 67.0 mA/cm² above the band gap of 0.39 eV, of which a film 500 nm thick on a mirror, with no reflection at its front, absorbs 62.2 by direct transitions. With only the radiative loss of a perfect absorber with that gap, a film's efficiency would be 8.5%.", "Without the coupling, by the same functional and shift, absorption would reach 1 per μm at 0.70 eV, which is 0.39 eV above its band gap of 0.31 eV; the spread between polarisations would be 0.14 eV; at 589 nm the absorption would be 66 per μm and the index 2.65; a film's efficiency would be 4.6%.", "The onsets share the error of HSE06's gap. In our tests on 27 semiconductors to which it gave under 1 eV, HSE06 missed the measured gap by 0.2 eV on average.", "The remaining notes are on the crystal's structure and ground state.", "In r²SCAN, a gap as narrow as this crystal's is often half the real one, or less."]}, "run_times": {"this_property": ["HSE06 single point with band energies (36 atoms, 6 k-points, bands at 7 k-points): 44 s on 32 vCPUs (AMD EPYC).", "HSE06 single point with band energies, 2 runs (36 atoms, 6 k-points): 2.0 min (bands at 14 k-points) and 2.9 min (bands at 13 k-points) on 32 vCPUs.", "r²SCAN+SOC single point with band energies (36 atoms, 15 k-points, with a search for the band edges over many further k-points): 60 s on 16 vCPUs (AMD EPYC).", "r²SCAN+SOC ground state and band symmetries (36 atoms, 4×4×4 k-mesh): 19 min on 16 vCPUs (AMD EPYC).", "r²SCAN+SOC single point with independent-particle optics (36 atoms, 36 k-points, 288-point k-mesh for the optics, 774 bands): 20 min on 16 vCPUs (AMD EPYC).", "r²SCAN single point with independent-particle optics, 2 runs (36 atoms, 36 k-points, 387 bands): 2.2 min (k·p interpolation between the k-points) and 5.5 min (288-point k-mesh for the optics) on 16 vCPUs.", "Together these used 16 vCPU-hours."]}}